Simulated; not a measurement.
{"formula": "CsYMo2O8", "space_group": "P2/c", "property": "relaxed structure and formation energy", "method": {"name": "r²SCAN", "program": "dft", "known_error": "On oxides and halides in our tests, it missed measured formation enthalpies by 0.07 eV per atom and volumes by 1% on average. Its competing phases and elements may have used any of our builds. Put on one zero, their energies agreed within 0.13 meV per atom in nine of ten, but about one magnetic run in fifty ended in another state."}, "notes": ["A learned potential took the relaxation's first steps, and DFT finished it. No distortion of lower symmetry was looked for, except any that an order of spins or orbitals brings, so the crystal may be unstable against one.", "The hull is built from a list of measured and predicted phases of these elements, in the same method. Most of those were relaxed by a learned potential and then loosely by DFT, which in a few left the potential's cell as it was.", "In our tests the cohesive energies of 22 transition metals missed by 0.4 eV per atom on average, and a compound carries its elements' errors in proportion.", "A label such as O1 counts that element's sites, in the structure's order.", "The formation energy is relative to bcc Cs, hcp Y (ferromagnetic in r²SCAN, unlike the real metal; the moments lower that metal by about 40 meV per Y atom), bcc Mo and O₂ molecules.", "In a wide-gap oxide of Ti, V, Nb, Ta, Mo or W, the gap in r²SCAN is typically 0 to 15% below the measured edge of absorption, by our tests."], "structure": {"cell": {"a": 9.654, "b": 5.036, "c": 8.002, "beta": 93.01}, "sites": [["Cs", "2e", 0, 0.0602, 0.25], ["Y", "2f", 0.5, -0.0013, 0.25], ["Mo", "4g", 0.3064, 0.4783, 0.4874], ["O", "4g", 0.1421, 0.3883, 0.9746], ["O", "4g", 0.3161, 0.26, 0.3137], ["O", "4g", 0.3157, 0.2632, 0.6637], ["O", "4g", 0.434, 0.2503, 0.9959]], "relaxed_in": "r²SCAN", "before_relaxation": {"source": "a calculated one from the Materials Project", "space_group": "P2/c", "cell": {"a": 9.79, "b": 5.112, "c": 8.351, "beta": 92.04}, "sites": [["Cs", "2e", 0, 0.0369, 0.25], ["Y", "2f", 0.5, 0.0001, 0.25], ["Mo", "4g", 0.3098, 0.4748, 0.4921], ["O", "4g", 0.1449, 0.3888, 0.9837], ["O", "4g", 0.3214, 0.2601, 0.3205], ["O", "4g", 0.3208, 0.2601, 0.6645], ["O", "4g", 0.4333, 0.2494, 0.9978]]}}, "values": {"formation_energy_eV_per_atom": -2.645, "energy_above_hull_meV_per_atom": 0, "cohesive_energy_eV_per_atom": 5.88, "band_gap_eV": 3.94, "gap_is_direct": false, "least_direct_gap_eV": 3.96, "density_g_per_cm3": 4.63, "volume_Å3_per_atom": 16.19, "magnetic_order": "none", "dimensions_of_bonding": 3, "is_polar": false, "nearest_neighbours_Å": {"Mo–O": 1.72, "Y–O": 2.29, "Cs–O": 3.13}, "neighbours": {"Cs": "10 O at 3.13 to 3.56 Å", "Y": "8 O (4 at 2.29 and 4 at 2.45 Å) [YO₈ square antiprism]", "Mo": "4 O (1 at 1.72, 2 at 1.78 and 1 at 1.84 Å) [MoO₄ tetrahedron, angles 104 to 115°]", "O1": "1 Mo at 1.72 Å and 3 Cs (1 at 3.13, 1 at 3.16 and 1 at 3.54 Å)", "O2 and O3": "1 Mo at 1.78 Å, 1 Y at 2.29 Å and 1 Cs at 3.23 to 3.56 Å", "O4": "1 Mo at 1.84 Å and 2 Y at 2.45 Å"}, "shortest_distances_of_other_pairs_Å": {"Y–Mo": 3.64, "Mo–Mo": 3.74}, "lowest_mixture_of_other_formulas": [{"formula": "Y2Mo3O12", "space_group": "C2/c", "share_of_atoms": 0.708, "formation_energy_eV_per_atom": -2.729, "structure_is_by_analogy": true}, {"formula": "Cs2MoO4", "space_group": "Pnma", "share_of_atoms": 0.292, "formation_energy_eV_per_atom": -2.291, "structure_is_from": "the Materials Project"}], "energy_above_that_mixture_meV_per_atom": -44}, "notes_on_the_results": {"notes": ["Through its 8 O, Y shares edges with 2 Y, and corners with 8 Mo. Through its 4 O, Mo shares corners with 4 Y. That count leaves out Cs.", "Another structure of this formula, one from the Materials Project in space group Pccm, is level with the crystal, and has nearly the same volume.", "The relaxed crystal is itself among the listed phases, one from the Materials Project, and the Materials Project or the COD lists a sample in its space group.", "No moments survive from a start with parallel spins.", "The band gap is indirect, from Γ to the zone-boundary point k = (0.5, 0, 0). The least direct gap lies at Γ. Here k is in the reciprocal axes of the conventional cell."]}, "run_times": {"relaxation_and_ground_state": ["The learned potential PET-MAD, first guess at the structure, which DFT may not use (24 atoms): 12 s on 4 vCPUs (AMD EPYC).", "r²SCAN single point (24 atoms, 24 k-points, spin-polarised): 24 s on 4 vCPUs (AMD EPYC).", "r²SCAN single point (24 atoms, 96 k-points): 11 s on 16 vCPUs (AMD EPYC).", "r²SCAN relaxation (24 atoms, 24 k-points, 6 steps): 11 s on 16 vCPUs (AMD EPYC).", "r²SCAN single point with band energies, 2 runs (24 atoms, 24 k-points): 9 s (bands at 20 k-points) and 14 s (bands at 69 k-points) on 16 vCPUs (AMD EPYC).", "Together these used 14 vCPU-minutes."]}}